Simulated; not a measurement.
{"material": "amorphous Al₁O₀.₆N₀.₆ on monolayer MoTe₂", "family": "amorphous insulators on monolayer channels", "design": {"channel": "MoTe2", "host": "Al", "guest": "Al", "share": 0.5, "nitrogen": 0.5}, "what": "one periodic stack of amorphous Al₁O₀.₆N₀.₆ and monolayer MoTe₂, with two interfaces", "formula": "Al84Mo12H8N52O52Te24", "method": "A stack is periodic, with one perfect trigonal prismatic sheet of 12 formula units between the two faces of a film of the insulator. The film was melted and quenched alone by the learned potential PET-MAD, with every mass set to 25 u, and four hydrogens on each face, which extra anions balance (two H₂O in an oxide). Restraints kept it within 21 Å, the anions apart, and each hydrogen on an anion near its face. That potential, with D3's dispersion, laid the sheet on the film and set the stack's height. Then r²SCAN+rVV10 relaxed its atoms for up to about eight steps at Γ, and r²SCAN at one other k-point lined up the sheet and the film's middle by the potentials at their atoms. The insulator's edges are medians over 6 cells of the glass alone, which PET-MAD quenched and r²SCAN relaxed. They are from PBE0 with 1/ε∞ of exact exchange, in one snapshot of PET-MAD's zero-point and 300 K vibrations. The sheet is cut from the 2H crystal, as r²SCAN+rVV10 relaxes that. Its edges are the free sheet's in HSE06, each moved as spin–orbit coupling moves r²SCAN's. The code is our DFT code, but for the crystal, the spin–orbit shifts and the glass's ε∞, which are VASP's.", "check_against_measurements": {"summary": "This method failed its check, against 20 barriers for holes by photoemission on MoS₂ and WS₂ of one or more layers. A change of insulator was 1.31 eV off (root mean square), where 0.5 was allowed and predicting no change gives 1.28. The values were 1.0 eV off, and the worst, one each of TiO₂ and ZnO, 2.5 eV. Three changes of channel on silica were 0.95 eV off, against 0.57. Six conduction edges by internal photoemission were from 0.4 eV too low to 1.4 eV too high. These figures are from before hydrogen was tethered to the anions in the melt. The channel's gap, which the barrier for electrons subtracts, is unchecked, as are the density, the permittivity and the bonds.", "properties": {}}, "caveats": ["The barriers rest on the dipoles of the film's faces, which the potential and the assumed amount of hydrogen set, and the standard errors leave that out. The potential feels no long-range field, and nothing keeps a film unpolarised. So a stack's barriers are for the film's middle, between faces whose own can differ by 2 eV. An insulator that is grown on a sheet may meet it quite differently, and its screening of the sheet's gap isn't included.", "A stack has a gap if r²SCAN gives it over 0.3 eV at its one k-point. The others are averaged in, and the mean is unsound if they are the majority.", "By our own rule, a cell is partly crystallised if its cations' strongest Bragg peak is over half a perfect crystal's. Glassy ones have 0.15 to 0.4 of it, and some lie between.", "The hybrid's gaps of these glasses can miss those of real films by about 2 eV either way. Silica's is 9.9 eV against a measured 8.9 (Afanas'ev and Stesmans, 2000).", "The quick quench leaves defects in some films, such as molecules of water, or silicon with under four anions."], "this_stack": {"electron_barrier_ev": 1.389, "hole_barrier_ev": 1.939, "r2scan_gap_at_one_k_point_ev": 1.379}, "mean_of_all_stacks": {"electron_barrier_ev": 1.166, "hole_barrier_ev": 2.157, "percent_with_a_gap": 100.0}, "partly_crystallised": false, "strongest_bragg_peak_of_the_cations": 0.162, "closest_pair_across_without_hydrogen": {"atoms": "Te–Al", "angstrom": 2.8}, "hydrogens_on_no_anion": 0, "oxygens_with_two_or_more_hydrogens": 0, "quench_ps": 14.4, "structure_from_learned_potential": {"lattice_angstrom": [[12.271, 0.0, 0.0], [-6.135, 10.627, 0.0], [0.0, 0.0, 26.176]], "sites_fractional": [["Mo", 0.236, 0.6745, 0.0698], ["Te", 0.9016, 0.3401, 0.0025], ["Te", 0.9038, 0.3441, 0.1401], ["Mo", 0.4033, 0.0094, 0.0707], ["Te", 0.0677, 0.6714, 0.0009], ["Te", 0.0702, 0.6779, 0.1369], ["Mo", 0.2335, 0.1721, 0.0702], ["Te", 0.9026, 0.8421, 0.9991], ["Te", 0.9066, 0.8426, 0.1353], ["Mo", 0.4023, 0.5089, 0.0691], ["Te", 0.0703, 0.1768, 0.0005], ["Te", 0.0681, 0.1738, 0.1388], ["Mo", 0.5694, 0.8413, 0.0699], ["Te", 0.2326, 0.5055, 0.0014], ["Te", 0.237, 0.5092, 0.1387], ["Mo", 0.5693, 0.3401, 0.0707], ["Te", 0.2413, 0.0114, 0.9994], ["Te", 0.2339, 0.0063, 0.1382], ["Mo", 0.7357, 0.6762, 0.0685], ["Te", 0.4014, 0.3375, 0.0034], ["Te", 0.401, 0.341, 0.1384], ["Mo", 0.9039, 0.0092, 0.0687], ["Te", 0.5688, 0.6755, 0.0001], ["Te", 0.5692, 0.674, 0.1376], ["Mo", 0.738, 0.1748, 0.0722], ["Te", 0.4028, 0.8425, 0.0016], ["Te", 0.4022, 0.8412, 0.1388], ["Mo", 0.9015, 0.508, 0.0701], ["Te", 0.5743, 0.1742, 0.0038], ["Te", 0.5692, 0.1751, 0.1401], ["Mo", 0.0721, 0.8432, 0.0669], ["Te", 0.7348, 0.5077, 0.0011], ["Te", 0.7335, 0.5094, 0.1374], ["Mo", 0.0691, 0.3415, 0.0709], ["Te", 0.7357, 0.0089, 0.0013], ["Te", 0.7378, 0.0059, 0.1392], ["Al", 0.8475, 0.1198, 0.4736], ["Al", 0.9625, 0.6496, 0.2956], ["N", 0.7822, 0.2195, 0.4967], ["Al", 0.227, 0.9474, 0.6693], ["Al", 0.2923, 0.683, 0.8371], ["Al", 0.797, 0.2013, 0.3729], ["Al", 0.5241, 0.5617, 0.446], ["O", 0.3538, 0.3801, 0.3081], ["Al", 0.9729, 0.8997, 0.5404], ["N", 0.5601, 0.1664, 0.6823], ["O", 0.1909, 0.393, 0.731], ["O", 0.2339, 0.5812, 0.6422], ["Al", 0.2689, 0.8071, 0.4011], ["Al", 0.1133, 0.062, 0.735], ["N", 0.545, 0.7009, 0.4822], ["Al", 0.0578, 0.7886, 0.3838], ["N", 0.5577, 0.364, 0.3664], ["Al", 0.7125, 0.8147, 0.5], ["O", 0.9659, 0.0308, 0.5664], ["Al", 0.1593, 0.2192, 0.871], ["N", 0.026, 0.8316, 0.5877], ["O", 0.9889, 0.2192, 0.6599], ["O", 0.9079, 0.6459, 0.2339], ["O", 0.0715, 0.9667, 0.487], ["Al", 0.7049, 0.0977, 0.7708], ["Al", 0.5855, 0.2164, 0.8439], ["Al", 0.9308, 0.2619, 0.6071], ["O", 0.6023, 0.1648, 0.5892], ["O", 0.1756, 0.0242, 0.7905], ["N", 0.8647, 0.2196, 0.3082], ["O", 0.9215, 0.4939, 0.8072], ["N", 0.3796, 0.6392, 0.8864], ["Al", 0.0768, 0.3687, 0.4965], ["Al", 0.476, 0.7347, 0.4234], ["O", 0.772, 0.0072, 0.7975], ["Al", 0.6101, 0.5735, 0.845], ["Al", 0.2309, 0.9125, 0.7816], ["O", 0.794, 0.863, 0.4341], ["N", 0.3697, 0.8824, 0.3379], ["Al", 0.7877, 0.9599, 0.5846], ["Al", 0.8117, 0.6478, 0.4644], ["O", 0.4587, 0.4558, 0.7079], ["N", 0.3141, 0.1769, 0.4471], ["Al", 0.488, 0.1844, 0.6221], ["N", 0.4525, 0.8554, 0.6722], ["Al", 0.0269, 0.159, 0.4089], ["Al", 0.3324, 0.758, 0.6267], ["O", 0.6696, 0.7557, 0.8501], ["Al", 0.9921, 0.3795, 0.3135], ["Al", 0.7477, 0.5667, 0.6627], ["Al", 0.1847, 0.2869, 0.3076], ["Al", 0.7022, 0.1655, 0.6492], ["N", 0.6331, 0.7681, 0.7381], ["N", 0.0802, 0.3407, 0.567], ["N", 0.2147, 0.9284, 0.4043], ["N", 0.7795, 0.1023, 0.6], ["Al", 0.2644, 0.9557, 0.3275], ["Al", 0.6185, 0.2901, 0.734], ["Al", 0.0183, 0.504, 0.4074], ["O", 0.1873, 0.7111, 0.8782], ["N", 0.2889, 0.1876, 0.8647], ["N", 0.4435, 0.7963, 0.8064], ["N", 0.279, 0.3448, 0.6381], ["Al", 0.0554, 0.6018, 0.7705], ["O", 0.622, 0.0944, 0.8373], ["N", 0.6324, 0.3083, 0.4598], ["N", 0.5028, 0.4638, 0.8953], ["Al", 0.4351, 0.2845, 0.3128], ["N", 0.0673, 0.8358, 0.3156], ["N", 0.0064, 0.4939, 0.7129], ["N", 0.8603, 0.5647, 0.6179], ["N", 0.6137, 0.6283, 0.3187], ["Al", 0.2971, 0.0403, 0.8813], ["Al", 0.6804, 0.1121, 0.5493], ["N", 0.0793, 0.9227, 0.6972], ["Al", 0.1976, 0.5516, 0.3071], ["Al", 0.8967, 0.3728, 0.7648], ["N", 0.0498, 0.0255, 0.3885], ["Al", 0.701, 0.7779, 0.2851], ["N", 0.3406, 0.9612, 0.8343], ["O", 0.2344, 0.8296, 0.6281], ["N", 0.5093, 0.2507, 0.7894], ["N", 0.3039, 0.1217, 0.3259], ["Al", 0.8215, 0.3868, 0.4751], ["N", 0.0216, 0.198, 0.4778], ["Al", 0.2415, 0.4439, 0.4033], ["N", 0.1234, 0.4706, 0.3711], ["O", 0.0077, 0.4544, 0.473], ["Al", 0.2047, 0.9096, 0.5773], ["Al", 0.2161, 0.553, 0.7139], ["O", 0.1697, 0.279, 0.3779], ["N", 0.0103, 0.0913, 0.8576], ["Al", 0.4906, 0.8017, 0.7325], ["O", 0.5928, 0.8423, 0.2661], ["O", 0.8528, 0.7218, 0.6961], ["O", 0.4757, 0.1769, 0.8976], ["Al", 0.031, 0.9622, 0.8392], ["O", 0.1298, 0.3867, 0.2818], ["O", 0.737, 0.2606, 0.7639], ["O", 0.8523, 0.5481, 0.4996], ["Al", 0.2279, 0.0988, 0.3874], ["N", 0.1859, 0.5751, 0.7877], ["Al", 0.9539, 0.853, 0.6488], ["N", 0.9924, 0.1019, 0.7376], ["O", 0.0567, 0.126, 0.2917], ["O", 0.1189, 0.9134, 0.8801], ["N", 0.397, 0.8268, 0.441], ["Al", 0.7051, 0.7594, 0.6767], ["O", 0.4737, 0.3232, 0.6107], ["Al", 0.7532, 0.9271, 0.3808], ["O", 0.6497, 0.8104, 0.5693], ["Al", 0.2329, 0.0002, 0.471], ["N", 0.8452, 0.3738, 0.395], ["O", 0.508, 0.2944, 0.2545], ["Al", 0.5096, 0.9594, 0.3858], ["O", 0.4047, 0.5488, 0.5828], ["Al", 0.6246, 0.1563, 0.463], ["Al", 0.3407, 0.1874, 0.7942], ["Al", 0.4694, 0.9982, 0.7004], ["Al", 0.8259, 0.5212, 0.8495], ["Al", 0.0343, 0.2644, 0.7229], ["O", 0.9337, 0.6415, 0.8879], ["Al", 0.3983, 0.8809, 0.5084], ["N", 0.851, 0.0994, 0.4021], ["N", 0.9742, 0.2857, 0.786], ["Al", 0.4805, 0.9574, 0.8184], ["Al", 0.4383, 0.2993, 0.8956], ["O", 0.4565, 0.4116, 0.4743], ["Al", 0.3001, 0.3474, 0.7059], ["Al", 0.5133, 0.718, 0.8402], ["O", 0.7706, 0.9819, 0.511], ["Al", 0.0697, 0.1824, 0.5432], ["Al", 0.6697, 0.3127, 0.3885], ["Al", 0.0067, 0.9609, 0.3214], ["Al", 0.4977, 0.5937, 0.7428], ["O", 0.384, 0.6322, 0.7206], ["O", 0.8411, 0.3197, 0.6376], ["Al", 0.4431, 0.5546, 0.3254], ["O", 0.0407, 0.5467, 0.2943], ["Al", 0.8725, 0.0574, 0.6835], ["O", 0.2314, 0.4075, 0.4708], ["Al", 0.373, 0.4867, 0.8676], ["O", 0.5511, 0.0224, 0.505], ["Al", 0.4917, 0.3094, 0.4371], ["Al", 0.4753, 0.4738, 0.6325], ["N", 0.362, 0.6374, 0.2986], ["Al", 0.0691, 0.7551, 0.8606], ["Al", 0.136, 0.4112, 0.8066], ["O", 0.2656, 0.2099, 0.7383], ["Al", 0.4638, 0.8003, 0.3128], ["N", 0.6225, 0.1298, 0.3917], ["O", 0.2323, 0.2242, 0.5432], ["O", 0.7588, 0.1007, 0.7038], ["O", 0.3944, 0.7729, 0.5597], ["O", 0.7335, 0.436, 0.7011], ["O", 0.6752, 0.5835, 0.4256], ["Al", 0.9558, 0.9065, 0.4365], ["Al", 0.9654, 0.7961, 0.7486], ["Al", 0.8982, 0.0952, 0.299], ["Al", 0.2951, 0.3005, 0.4836], ["Al", 0.9362, 0.1159, 0.8032], ["N", 0.6319, 0.6083, 0.6444], ["N", 0.8327, 0.9265, 0.3178], ["Al", 0.2388, 0.4539, 0.6052], ["N", 0.908, 0.8612, 0.7952], ["Al", 0.8843, 0.4674, 0.6631], ["N", 0.2074, 0.3773, 0.8582], ["N", 0.0799, 0.7587, 0.7854], ["O", 0.9355, 0.7562, 0.4243], ["O", 0.1054, 0.6766, 0.3989], ["O", 0.7655, 0.7688, 0.2273], ["N", 0.4716, 0.5619, 0.8097], ["Al", 0.4934, 0.6997, 0.5515], ["Al", 0.681, 0.5496, 0.355], ["N", 0.8272, 0.7544, 0.5185], ["N", 0.4111, 0.5627, 0.3973], ["N", 0.7311, 0.3542, 0.8777], ["N", 0.2987, 0.0741, 0.6187], ["O", 0.8378, 0.59, 0.3397], ["Al", 0.7529, 0.8465, 0.7938], ["Al", 0.3031, 0.227, 0.6041], ["O", 0.7256, 0.5559, 0.8182], ["O", 0.5474, 0.9888, 0.7545], ["O", 0.3171, 0.9636, 0.7237], ["Al", 0.8885, 0.6541, 0.5612], ["N", 0.2783, 0.9243, 0.5175], ["N", 0.8329, 0.9099, 0.6485], ["N", 0.5787, 0.8562, 0.372], ["H", 0.57, 0.3771, 0.2434], ["H", 0.56, 0.8123, 0.2322], ["H", 0.8608, 0.5613, 0.2211], ["H", 0.8051, 0.7172, 0.2289], ["H", 0.1542, 0.6519, 0.9062], ["H", 0.7908, 0.321, 0.8855], ["H", 0.6994, 0.3599, 0.9131], ["H", 0.375, 0.6625, 0.923]]}, "structure_after_r2scan": {"lattice_angstrom": [[12.271, 0.0, 0.0], [-6.135, 10.627, 0.0], [0.0, 0.0, 26.176]], "sites_fractional": [["Mo", 0.2565, 0.6351, 0.0711], ["Te", 0.93, 0.3088, 0.0048], ["Te", 0.9313, 0.3103, 0.1373], ["Mo", 0.4322, 0.9874, 0.0704], ["Te", 0.0962, 0.6391, 0.001], ["Te", 0.0968, 0.6451, 0.14], ["Mo", 0.253, 0.1334, 0.0698], ["Te", 0.9285, 0.8111, 0.0023], ["Te", 0.9344, 0.8141, 0.1341], ["Mo", 0.43, 0.4856, 0.0697], ["Te", 0.0973, 0.1464, 0.9993], ["Te", 0.0966, 0.1428, 0.1405], ["Mo", 0.6064, 0.8105, 0.0718], ["Te", 0.2625, 0.4759, 0.0006], ["Te", 0.2651, 0.4771, 0.1415], ["Mo", 0.602, 0.3057, 0.0703], ["Te", 0.2669, 0.9788, 0.9986], ["Te", 0.2615, 0.975, 0.1396], ["Mo", 0.7565, 0.6394, 0.0702], ["Te", 0.4276, 0.3084, 0.007], ["Te", 0.4271, 0.3085, 0.1357], ["Mo", 0.9312, 0.9859, 0.0691], ["Te", 0.597, 0.6458, 0.9996], ["Te", 0.5956, 0.6412, 0.1411], ["Mo", 0.7564, 0.1363, 0.0713], ["Te", 0.4325, 0.8118, 0.0065], ["Te", 0.4306, 0.8114, 0.1364], ["Mo", 0.9303, 0.4823, 0.0708], ["Te", 0.6005, 0.1427, 0.0001], ["Te", 0.5966, 0.1432, 0.1419], ["Mo", 0.1043, 0.8103, 0.0677], ["Te", 0.763, 0.4777, 0.0018], ["Te", 0.7598, 0.4743, 0.1385], ["Mo", 0.1051, 0.3107, 0.071], ["Te", 0.762, 0.9766, 0.0002], ["Te", 0.7671, 0.9785, 0.1411], ["Al", 0.8412, 0.1268, 0.4737], ["Al", 0.9592, 0.6584, 0.2946], ["N", 0.7758, 0.2268, 0.4964], ["Al", 0.2212, 0.9531, 0.6693], ["Al", 0.2868, 0.6867, 0.8372], ["Al", 0.7921, 0.2099, 0.373], ["Al", 0.5185, 0.5681, 0.4454], ["O", 0.3492, 0.3871, 0.3073], ["Al", 0.9673, 0.907, 0.5403], ["N", 0.5538, 0.1703, 0.6826], ["O", 0.1856, 0.3974, 0.7314], ["O", 0.228, 0.5865, 0.6422], ["Al", 0.2642, 0.8154, 0.4009], ["Al", 0.1084, 0.0672, 0.736], ["N", 0.5388, 0.7074, 0.4816], ["Al", 0.0523, 0.7953, 0.3834], ["N", 0.5517, 0.3725, 0.3669], ["Al", 0.7066, 0.8214, 0.4994], ["O", 0.9606, 0.0378, 0.5665], ["Al", 0.1543, 0.2212, 0.8721], ["N", 0.0196, 0.8369, 0.5873], ["O", 0.9828, 0.2237, 0.6598], ["O", 0.9074, 0.6559, 0.2326], ["O", 0.0652, 0.973, 0.4866], ["Al", 0.6989, 0.1009, 0.7706], ["Al", 0.5802, 0.2186, 0.8442], ["Al", 0.925, 0.2678, 0.6075], ["O", 0.5961, 0.1717, 0.5892], ["O", 0.1706, 0.0284, 0.7912], ["N", 0.8597, 0.2284, 0.3083], ["O", 0.9159, 0.498, 0.8069], ["N", 0.3726, 0.6412, 0.8863], ["Al", 0.0717, 0.3761, 0.4964], ["Al", 0.4704, 0.7417, 0.4225], ["O", 0.7671, 0.0106, 0.797], ["Al", 0.6029, 0.5741, 0.8463], ["Al", 0.2258, 0.9168, 0.7819], ["O", 0.7883, 0.8707, 0.4334], ["N", 0.3646, 0.8909, 0.3378], ["Al", 0.7805, 0.9657, 0.5844], ["Al", 0.8064, 0.6551, 0.4636], ["O", 0.4536, 0.4608, 0.7073], ["N", 0.3083, 0.1842, 0.4468], ["Al", 0.4824, 0.1902, 0.6225], ["N", 0.4468, 0.859, 0.6718], ["Al", 0.0209, 0.1662, 0.4085], ["Al", 0.3259, 0.7628, 0.6264], ["O", 0.6634, 0.7578, 0.8502], ["Al", 0.9882, 0.3875, 0.3122], ["Al", 0.7415, 0.5709, 0.6622], ["Al", 0.1801, 0.2941, 0.3068], ["Al", 0.6962, 0.1702, 0.6493], ["N", 0.6279, 0.7712, 0.7383], ["N", 0.074, 0.3469, 0.5671], ["N", 0.2095, 0.936, 0.4036], ["N", 0.7735, 0.1091, 0.5995], ["Al", 0.2584, 0.9635, 0.3275], ["Al", 0.6133, 0.2948, 0.7344], ["Al", 0.0136, 0.5112, 0.407], ["O", 0.1831, 0.7165, 0.8777], ["N", 0.2851, 0.1897, 0.8669], ["N", 0.4379, 0.7983, 0.8059], ["N", 0.2734, 0.3504, 0.6381], ["Al", 0.0499, 0.6059, 0.7706], ["O", 0.6173, 0.097, 0.8362], ["N", 0.6261, 0.3153, 0.4594], ["N", 0.4951, 0.4648, 0.8969], ["Al", 0.4304, 0.2916, 0.3128], ["N", 0.0629, 0.844, 0.3152], ["N", 0.0012, 0.4976, 0.7131], ["N", 0.8555, 0.5707, 0.6176], ["N", 0.6098, 0.6365, 0.3165], ["Al", 0.2948, 0.0422, 0.8826], ["Al", 0.6747, 0.1205, 0.5492], ["N", 0.0734, 0.928, 0.6973], ["Al", 0.1927, 0.5597, 0.3067], ["Al", 0.8911, 0.3766, 0.7648], ["N", 0.0435, 0.0327, 0.388], ["Al", 0.6981, 0.7879, 0.2837], ["N", 0.3369, 0.9656, 0.8339], ["O", 0.2281, 0.8354, 0.628], ["N", 0.5043, 0.2539, 0.7898], ["N", 0.2966, 0.1293, 0.3252], ["Al", 0.8151, 0.3937, 0.4745], ["N", 0.0159, 0.2055, 0.4778], ["Al", 0.2364, 0.4511, 0.4027], ["N", 0.1176, 0.4766, 0.3704], ["O", 0.0031, 0.4619, 0.4728], ["Al", 0.1993, 0.9162, 0.5771], ["Al", 0.211, 0.558, 0.7142], ["O", 0.1647, 0.2858, 0.3774], ["N", 0.0053, 0.0945, 0.8576], ["Al", 0.4863, 0.8059, 0.7322], ["O", 0.5885, 0.8516, 0.2658], ["O", 0.8457, 0.7275, 0.6959], ["O", 0.4736, 0.1792, 0.8987], ["Al", 0.0262, 0.9651, 0.84], ["O", 0.1261, 0.395, 0.2813], ["O", 0.7317, 0.2642, 0.7633], ["O", 0.8465, 0.5552, 0.499], ["Al", 0.2218, 0.1086, 0.3867], ["N", 0.1808, 0.5795, 0.7875], ["Al", 0.9482, 0.8586, 0.6486], ["N", 0.9871, 0.1068, 0.7373], ["O", 0.0512, 0.1341, 0.2909], ["O", 0.1141, 0.9163, 0.8808], ["N", 0.392, 0.8342, 0.4406], ["Al", 0.7007, 0.7633, 0.677], ["O", 0.4679, 0.3284, 0.6104], ["Al", 0.7476, 0.9358, 0.3803], ["O", 0.643, 0.8163, 0.5687], ["Al", 0.2269, 0.0069, 0.4704], ["N", 0.8393, 0.3816, 0.396], ["O", 0.5103, 0.2986, 0.2569], ["Al", 0.5045, 0.9672, 0.3856], ["O", 0.3984, 0.5542, 0.5826], ["Al", 0.6182, 0.1634, 0.4627], ["Al", 0.3359, 0.1918, 0.7958], ["Al", 0.4632, 0.0014, 0.7003], ["Al", 0.8213, 0.5228, 0.851], ["Al", 0.0289, 0.2692, 0.7227], ["O", 0.9301, 0.6424, 0.8893], ["Al", 0.3925, 0.8873, 0.5081], ["N", 0.8449, 0.1074, 0.4024], ["N", 0.969, 0.2895, 0.7861], ["Al", 0.476, 0.9596, 0.8181], ["Al", 0.4335, 0.3005, 0.9001], ["O", 0.4506, 0.4188, 0.4743], ["Al", 0.2949, 0.3519, 0.7063], ["Al", 0.5071, 0.7199, 0.8405], ["O", 0.766, 0.9884, 0.5107], ["Al", 0.0638, 0.1893, 0.5433], ["Al", 0.6634, 0.3199, 0.3883], ["Al", 0.001, 0.9687, 0.3206], ["Al", 0.4926, 0.5972, 0.7435], ["O", 0.3792, 0.6361, 0.7206], ["O", 0.8348, 0.3254, 0.6375], ["Al", 0.439, 0.5624, 0.3239], ["O", 0.0364, 0.5547, 0.2939], ["Al", 0.8668, 0.0616, 0.6838], ["O", 0.2259, 0.4152, 0.4704], ["Al", 0.3668, 0.4884, 0.8685], ["O", 0.5457, 0.0292, 0.5047], ["Al", 0.4856, 0.3166, 0.4371], ["Al", 0.4696, 0.4794, 0.6327], ["N", 0.3572, 0.6456, 0.2987], ["Al", 0.0631, 0.7578, 0.8613], ["Al", 0.1313, 0.4152, 0.8062], ["O", 0.2612, 0.215, 0.7393], ["Al", 0.4583, 0.809, 0.3121], ["N", 0.6176, 0.1379, 0.3915], ["O", 0.2262, 0.2304, 0.5429], ["O", 0.7525, 0.1044, 0.7034], ["O", 0.3868, 0.7774, 0.559], ["O", 0.7277, 0.441, 0.7009], ["O", 0.6702, 0.5921, 0.4247], ["Al", 0.9495, 0.9136, 0.4361], ["Al", 0.9602, 0.8008, 0.7485], ["Al", 0.8924, 0.1034, 0.2975], ["Al", 0.289, 0.3076, 0.4834], ["Al", 0.9311, 0.1198, 0.8034], ["N", 0.6269, 0.6137, 0.6432], ["N", 0.8277, 0.9361, 0.3176], ["Al", 0.2327, 0.4594, 0.6052], ["N", 0.9034, 0.8657, 0.7954], ["Al", 0.8797, 0.4735, 0.6632], ["N", 0.2017, 0.3786, 0.8576], ["N", 0.0744, 0.7631, 0.7854], ["O", 0.9304, 0.7641, 0.4238], ["O", 0.1009, 0.6841, 0.3986], ["O", 0.7738, 0.7898, 0.227], ["N", 0.4658, 0.5639, 0.8105], ["Al", 0.4869, 0.7052, 0.5511], ["Al", 0.676, 0.5578, 0.3539], ["N", 0.8218, 0.7612, 0.5181], ["N", 0.4066, 0.5696, 0.3964], ["N", 0.7299, 0.353, 0.8767], ["N", 0.2932, 0.0798, 0.6185], ["O", 0.8329, 0.5979, 0.3383], ["Al", 0.7473, 0.8493, 0.7944], ["Al", 0.2976, 0.2331, 0.6038], ["O", 0.7192, 0.5566, 0.8205], ["O", 0.5415, 0.9904, 0.7539], ["O", 0.3108, 0.9666, 0.7235], ["Al", 0.8823, 0.6607, 0.5609], ["N", 0.2717, 0.93, 0.5168], ["N", 0.8267, 0.9148, 0.6481], ["N", 0.5731, 0.8641, 0.3716], ["H", 0.5789, 0.379, 0.2469], ["H", 0.5583, 0.83, 0.2311], ["H", 0.849, 0.5712, 0.2217], ["H", 0.8122, 0.7368, 0.2284], ["H", 0.1549, 0.6631, 0.9079], ["H", 0.7915, 0.3203, 0.88], ["H", 0.7025, 0.3528, 0.9134], ["H", 0.3681, 0.6663, 0.9227]]}, "definitions": "The barrier for holes is the channel's valence edge less the insulator's, and that for electrons is the insulator's conduction edge less the channel's. By our own rule, the glass's valence edge passes over one filled level for every 20 anions, which in oxides usually puts it 0.2 to 0.7 eV under the highest, and with nitrogen can put it further. Its conduction edge passes over up to as many empty levels that are spread over fewer than ten atoms.", "run_times": ["r²SCAN and HSE06 on the channel in our DFT code, 2 runs (3 to 12 atoms): 17 to 235 s each on 16 vCPUs (AMD EPYC, Intel Xeon).", "melt, quench and vibrations of the glass with PET-MAD, 6 runs (132 atoms): 2,852 to 2,933 s each on 4 vCPUs (AMD EPYC).", "r²SCAN relaxation of the glass in our DFT code, 6 runs (132 atoms): 133 to 817 s each on 16 vCPUs (AMD EPYC, Intel Xeon).", "levels of the glass in our DFT code, once with HSE06 and twice with dielectric-dependent PBE0, 6 runs (132 atoms): 118 to 254 s each on 16 vCPUs (AMD EPYC, Intel Xeon).", "melt and quench of the film with PET-MAD, 16 runs (196 atoms): 1,277 to 6,641 s each on 4 vCPUs (AMD EPYC, Intel Xeon).", "relaxation of the sheet on the film with PET-MAD and D3, 16 runs (232 atoms): 444 to 1,303 s each on 4 vCPUs (AMD EPYC).", "r²SCAN+rVV10 relaxation of the stack in our DFT code, 16 runs (232 atoms): 84 to 193 s each on 16 vCPUs (AMD EPYC, Intel Xeon)."]}